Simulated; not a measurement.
{"formula": "Mn3Zr3S8", "space_group": "R-3m", "property": "Bader charges", "method": {"name": "r²SCAN, with Bader's analysis of the density", "program": "our DFT code", "known_error": "In our tests on over 100 crystals, our DFT code's and VASP's mean charges of an element differed by 0.01 e in the median, and by about 0.3 e at most, in perchlorates, where our DFT code's match a calculation with all the electrons."}, "notes": ["Sites are numbered by element in the order of the structure's list, and are given only where an element's atoms differ by 0.05 e or more.", "A Bader charge is not an oxidation state: in a salt it's usually smaller, and in an alloy it also counts how the atoms share the space.", "Our own script averages the atoms' charges, and gives any maximum of the density on a bond between two like atoms of a non-metal or metalloid to those atoms.", "Electrons between the atoms, as in an electride, count as an atom's unless the density has a maximum there.", "The remaining notes are on the crystal's structure and ground state.", "Without a U, r²SCAN can turn an insulating sulfide or selenide with moments into a metal, as r²SCAN did GaV₄S₈ in our tests, though most such metals had no gap in HSE06 either.", "r²SCAN can give a metal moments that are too large, or that the real one lacks, and can choose the wrong order."], "structure": {"cell": {"a": 7.415, "c": 18.555}, "sites": [["Mn", "3a", 0, 0, 0], ["Mn", "6c", 0, 0, 0.3765], ["Zr", "9d", 0.5, 0, 0.5], ["S", "6c", 0, 0, 0.247], ["S", "18h", 0.1587, 0.8413, 0.0846]], "relaxed_in": "r²SCAN", "starting_structure": "a calculated one from the Alexandria database"}, "values": {"mean_charges_e": {"Mn": 1.25, "Zr": 2.07, "S": -1.24}, "charges_of_unlike_sites_e": {"Mn1": 1.29, "Mn2": 1.23}, "mean_basin_volumes_Å3": {"Mn": 13.2, "Zr": 13.1, "S": 27.0}}, "ground_state": {"method": "r²SCAN", "program": "our DFT code", "energy_above_hull_meV_per_atom": 31, "magnetic_order": "ferrimagnetic"}, "run_times": {"this_property": ["Our DFT code, r²SCAN single point with Bader charges (14 atoms, 7×7×7 k-mesh, spin-polarised): 26 s on 16 vCPUs (AMD EPYC)."]}}